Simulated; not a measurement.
{"formula": "NaNpO3", "space_group": "Cc", "property": "Mössbauer parameters", "of": {"nucleus": "237Np"}, "method": {"name": "r²SCAN", "program": "dft", "known_error": "In our tests its isomer shifts missed 6 measured ones by 6 mm/s on average, of a range of 92."}, "notes": ["The parameters are for atoms at rest. They are calculated with harder PAW data than usual. Velocities are for the γ ray of 59.54 keV. They are calculated without the U, on the structure and in the magnetic order that r²SCAN+U gave. The coupling is eQVzz, for the ground level's tabulated quadrupole moment Q of +3886 mb (Stone, IAEA, INDC(NDS)-0833, 2021).", "The isomer shift is against NpAl₂, from the density at the nucleus by a straight line that is fitted to the measured shifts of 6 sites. So few sites, of which only one is in a metal, make the known error itself unsure. The one of Np(VI) was missed by 16 mm/s when it was left out of the fit. We haven't compared this nucleus's calculated couplings with measured ones.", "Spin–orbit coupling is left out, which can move the gradients at and beside Np. In our tests it moved some heavy elements' by next to nothing, and Bi's in Bi₂Se₃ by over half.", "The gradients are those of the magnetic state, whose order, uneven filling of the orbitals or slight distortion can give a site a gradient or an asymmetry that the structure's symmetry forbids.", "The remaining notes are on the crystal's structure and ground state.", "The ground state's moments on neptunium are the spins alone, without the orbital moments that spin–orbit coupling brings. The real moments on neptunium, and their order, may be quite different, or they may vanish.", "With spin–orbit coupling a gap in r²SCAN+U is usually too narrow, so it needn't be nearer the real one than the gap without.", "r²SCAN+U can choose the wrong magnetic order, or give one to a crystal that really has none."], "caution": "The crystal's structure or ground state is in some doubt; see the notes after the results.", "values": {"sites": {"Np": {"isomer_shift_mm_per_s": -35, "quadrupole_coupling_mm_per_s": null}}}, "structure": {"cell": {"a": 9.882, "b": 5.898, "c": 5.859, "beta": 122.74}, "sites": [["Na", "4a", 0, 0.238, 0], ["Np", "4a", 0.2291, 0.25, 0.6874], ["O", "4a", 0.1785, 0.4341, 0.9207], ["O", "4a", 0.2694, 0.077, 0.4334], ["O", "4a", 0.4795, 0.3438, 0.9258]], "relaxed_in": "r²SCAN+U (U = 1 eV on Np)", "starting_structure": "a calculated one, made by putting other elements into a structure from the Materials Project or the Crystallography Open Database and relaxing it with the learned potential PET-OMat"}, "ground_state": {"method": "r²SCAN+U", "program": "dft", "energy_above_hull_meV_per_atom": 59, "magnetic_order": "ferromagnetic", "kind_of_order_is_decided_in_this_method": false}, "notes_on_the_results": {"notes": ["At Np the calculation gives a quadrupole coupling eQVzz of −38.29 mm/s, from Vzz = −19.6 at 72° to its shortest bond (to O) and η = 0.25, with Vzz in 10²¹ V/m².", "No quadrupole coupling is given as a value, since the f shell may be partly filled, and this calculation can't be relied on for which of its orbitals are filled.", "No hyperfine field is given, since at Np it usually comes mostly from the 5f electrons' orbital moment, which needs spin–orbit coupling.", "The remaining notes are on the crystal's structure and ground state.", "The crystal's relaxation began in space group R3c with 10 atoms in the primitive cell, and didn't keep that symmetry.", "Another structure of this formula, one built by analogy with a form of NaUO₃, in space group Pnma, lies 7 meV per atom below the crystal.", "The magnetic order is undecided, since the lowest states are too close to rank with confidence.", "The gap depends on the order: in r²SCAN+U and on the same k-points, another state, with opposed spins and no net moment, has a gap that is 0.33 eV wider.", "The electrons with a U may settle in several states, and this is the lowest that a search found in this cell. An order of f orbitals can distort a crystal far more here than it really does."]}, "run_times": {"this_property": ["r²SCAN single point (10 atoms, 4×4×4 k-mesh, spin-polarised): 72 s on 4 vCPUs (Intel Xeon).", "r²SCAN single point (10 atoms, 294 k-points, spin-polarised): 59 s on 16 vCPUs (Intel Xeon).", "r²SCAN single point with electric field gradients (10 atoms, 294 k-points, spin-polarised, 800 eV cutoff): 2.2 min on 16 vCPUs (Intel Xeon).", "Together these used 56 vCPU-minutes."]}}